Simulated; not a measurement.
{"formula": "Ca(OH)Cl", "space_group": "P6_3mc", "property": "point defect", "of": {"defect": "Cl on O's site"}, "method": {"name": "HSE06 supercell at one k-point, with the atoms held where r²SCAN left them after a search in PBEsol, and corrected for its size", "program": "VASP 6.6.1, with our DFT code for the band gap and the permittivities, and pydefect 0.10.1 for the correction"}, "notes": ["Charges from +1 to −1 were calculated, in a supercell of 56 atoms whose images lie 10.2 Å apart. There, at one mean-value k-point, away from Γ, VASP relaxed 13 defect structures with PBEsol, and then, with r²SCAN, the best at each charge that the defect held. A relaxation stops, often at its first step in the second functional, once it is predicted to gain under 4 meV more in the first or 8 meV in the second, and that gain is counted. One that runs out of steps may have up to 50 meV left. The size correction (after Kumagai and Oba) uses a static permittivity of 6.2 to 7.0 by axis.", "Only the nearest neighbours are listed, so longer bonds may be left out.", "The remaining notes are on the crystal's structure and ground state.", "The gap in r²SCAN is typically 20 to 30% too narrow, by our tests."], "caution": "Some of these results are doubtful; see the notes after them.", "values": {"host_band_gap_eV": 6.89, "stable_charges": [1, -1], "transition_levels": [{"charges": "+1/-1", "above_valence_band_eV": 4.29, "below_conduction_band_eV": 2.61}]}, "structure": {"cell": {"a": 3.866, "c": 9.81}, "sites": [["Ca", "2b", "1/3", "2/3", 0], ["O", "2a", 0, 0, 0.0667], ["H", "2a", 0, 0, 0.1652], ["Cl", "2b", "1/3", "2/3", 0.3164]], "relaxed_in": "r²SCAN", "starting_structure": "a calculated one from the Materials Project"}, "ground_state": {"method": "r²SCAN", "program": "our DFT code", "energy_above_hull_meV_per_atom": 0, "magnetic_order": "none"}, "notes_on_the_results": {"notes": ["VASP then ran HSE06 on three of the defect's structures and on the perfect cell, with the atoms held. Those are the states that were stable in r²SCAN or might become so, and the hybrid hasn't tested any other charge. The valence-band top is the perfect cell's highest level, moved by r²SCAN's step from its k-point to the true top, and the gap of 6.9 eV is HSE06's by our DFT code.", "As the Fermi level rises through the gap, the defect's charge goes from +1 to −1. (+1/−1) lies 4.29 eV above the valence-band top and 2.61 eV below the conduction-band bottom. It takes more than one electron at once (negative U), and there the charge 0 lies 0.87 eV higher.", "Counting from the valence-band top, the study from r²SCAN's energies, in the same gap, has (+1/−1) at 4.16 eV.", "At a charge of +1, it has 3 Ca at 2.63 to 2.68 Å, 1 H at 2.64 Å and 1 Cl at 3.18 Å, where O had 1 H at 0.97 Å, 3 Ca at 2.33 Å and 1 Cl at 3.31 Å, and lies 0.3 Å off the site, and one H atom has moved 2.7 Å away from the defect's site. At a charge of −1, it has 3 Ca at 2.56 to 2.68 Å, 1 H at 2.66 Å and 1 Cl at 3.10 Å, where O had 1 H at 0.97 Å and 3 Ca at 2.33 Å, and lies 0.5 Å off the site, and one H atom has moved 2.4 Å off its site.", "HSE06 often makes so wide a gap too narrow, by a few tenths of an eV or, in the widest, by over 2 eV, so levels may lie further from one edge or both than is given, and one just inside the true gap may be missed."], "on_the_method": {"known_error": "This sort of defect wasn't checked systematically, but donors' levels deeper than 0.1 eV were 0.3 eV from measured ones on average, and anion vacancies' 0.5 eV."}}, "run_times": {"this_property": ["Our DFT code, r²SCAN single point (8 atoms, 108 k-points): 7 s on 4 vCPUs (Intel Xeon).", "Our DFT code, HSE06 single point with band energies (8 atoms, 50 k-points, bands at 1 k-point): 7 s on 16 vCPUs (AMD EPYC).", "Our DFT code, r²SCAN single point with band energies (8 atoms, 192 k-points, bands at 4 k-points): 8 s on 4 vCPUs (Intel Xeon).", "Our DFT code, r²SCAN DFPT Γ-point phonons, permittivity and Born charges with their ground state (8 atoms, 108 k-points, further k-points of its own for the field's response): 23 s on 4 vCPUs (AMD EPYC).", "pydefect, finite-size charge corrections, 13 runs: 1 to 3 s each on 4 vCPUs, summing to 29 s.", "Its runs, timed or not, include those on the perfect crystal, and the semilocal search for the defect's structures."]}}